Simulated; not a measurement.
{"formula": "Pd2Cu13", "space_group": "P-1", "property": "relaxed structure and formation energy", "method": {"name": "r²SCAN", "program": "dft", "known_error": "On alloys and other crystals with few anions or none in our tests, it missed measured formation enthalpies by 0.05 eV per atom and volumes by 1.5% on average. Its competing phases and elements may have used any of our builds. Put on one zero, their energies agreed within 0.13 meV per atom in nine of ten, but about one magnetic run in fifty ended in another state."}, "notes": ["A learned potential took the relaxation's first steps, and DFT finished it. No distortion of lower symmetry was looked for, except any that an order of spins or orbitals brings, so the crystal may be unstable against one.", "The hull is built from a list of measured and predicted phases of these elements, in the same method. Most of those were relaxed by a learned potential and then loosely by DFT, which in a few left the potential's cell as it was.", "In our tests the cohesive energies of 22 transition metals missed by 0.4 eV per atom on average, and a compound carries its elements' errors in proportion.", "The states at the Fermi level are averaged over about 0.1 eV.", "A label such as Cu1 counts that element's sites, in the structure's order.", "The formation energy is relative to fcc Pd (ferromagnetic in r²SCAN, unlike the real metal; the moments lower that metal by about 10 meV per Pd atom) and fcc Cu.", "Our list of phases has no other structure of this formula, so none was compared."], "values": {"formation_energy_eV_per_atom": -0.042, "energy_above_hull_meV_per_atom": 13, "cohesive_energy_eV_per_atom": 3.96, "band_gap_eV": 0.0, "states_at_fermi_level_per_eV_per_atom": 0.32, "unenhanced_sommerfeld_coefficient_mJ_per_K2_per_mol_of_atoms": 0.76, "density_g_per_cm3": 9.62, "volume_Å3_per_atom": 11.96, "magnetic_order": "none", "dimensions_of_bonding": 3, "is_polar": false, "nearest_neighbours_Å": {"Cu–Cu": 2.5, "Pd–Cu": 2.56}, "neighbours": {"Pd": "11 Cu at 2.56 to 2.63 Å and 1 Pd at 2.68 Å [cuboctahedron]", "Cu1, Cu2, Cu3, Cu5 and Cu6": "10 Cu at 2.50 to 2.68 Å and 2 Pd at 2.56 to 2.63 Å [cuboctahedron]", "Cu4 and Cu7": "11 Cu at 2.50 to 2.61 Å and 1 Pd at 2.58 to 2.60 Å [cuboctahedron]"}, "lowest_mixture_of_other_formulas": [{"formula": "PdCu3", "space_group": "P4/mmm", "share_of_atoms": 0.533, "formation_energy_eV_per_atom": -0.102, "structure_is_from": "the Materials Project"}, {"formula": "Cu", "share_of_atoms": 0.467}], "energy_above_that_mixture_meV_per_atom": 13}, "structure": {"cell": {"a": 5.704, "b": 5.77, "c": 6.292, "alpha": 68.3, "beta": 68.92, "gamma": 84.28}, "sites": [["Pd", "2i", 0.1392, 0.4666, 0.7917], ["Cu", "1a", 0, 0, 0], ["Cu", "2i", 0.0689, 0.7422, 0.3967], ["Cu", "2i", 0.2025, 0.1944, 0.2023], ["Cu", "2i", 0.2687, 0.9395, 0.5997], ["Cu", "2i", 0.3398, 0.6715, 0.0002], ["Cu", "2i", 0.3956, 0.3962, 0.3947], ["Cu", "2i", 0.4722, 0.1298, 0.7972]], "relaxed_in": "r²SCAN", "before_relaxation": {"source": "a calculated one from the Alexandria database", "space_group": "P-1", "cell": {"a": 5.726, "b": 5.856, "c": 6.374, "alpha": 68.64, "beta": 69.81, "gamma": 83.78}, "sites": [["Pd", "2i", 0.1384, 0.4664, 0.7929], ["Cu", "1a", 0, 0, 0], ["Cu", "2i", 0.0692, 0.7426, 0.3972], ["Cu", "2i", 0.2027, 0.1941, 0.2019], ["Cu", "2i", 0.2686, 0.9377, 0.6001], ["Cu", "2i", 0.34, 0.6719, 0.0004], ["Cu", "2i", 0.395, 0.3958, 0.3966], ["Cu", "2i", 0.4719, 0.1294, 0.7974]]}}, "notes_on_the_results": {"notes": ["The relaxed crystal is itself among the listed phases, one from Alexandria.", "No lower state came from starting with parallel or opposed spins."]}, "run_times": {"relaxation_and_ground_state": ["The learned potential PET-MAD, first guess at the structure, which DFT may not use (15 atoms): 21 s on 4 vCPUs (AMD EPYC).", "r²SCAN single point (15 atoms, 48 k-points, spin-polarised): 36 s on 4 vCPUs (Intel Xeon).", "r²SCAN single point, 12 runs: from 10 s (15 atoms, 180 k-points, light settings) to 2.1 min (30 atoms, 108 k-points, spin-polarised, light settings) on 16 vCPUs, summing to 10 min.", "r²SCAN relaxation, 2 runs (15 atoms): 51 s (245 k-points, 5 steps) and 83 s (567 k-points, 4 steps) on 16 vCPUs (Intel Xeon).", "r²SCAN single point with band energies (15 atoms, 245 k-points, bands at 604 k-points): 78 s on 16 vCPUs (Intel Xeon).", "Together these used 3.8 vCPU-hours."]}}